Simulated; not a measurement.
{"formula": "ScGa3N4", "space_group": "Cm", "property": "elastic stiffness", "method": {"name": "r²SCAN, from the stresses under strains of about 1% with the atoms relaxed, at 0 K", "program": "dft", "known_error": "In our tests of r²SCAN on semiconductors and insulators without moments, the bulk modulus was typically 6% from the measured one (167 crystals), and the shear modulus 4%, mostly too high (57)."}, "notes": ["The constants are the independent ones, in Voigt's notation, with x along a and y in the plane of a and b.", "The first three moduli are a polycrystal's, as Hill's means of Reuss's and Voigt's bounds, and they give the sound speeds and the Debye temperature. The hydrostatic bulk modulus is a single crystal's, in the limit of zero pressure. The minimum conductivity is Cahill's estimate of what vibrations alone would carry in the same solid fully disordered, at high temperature, and isn't the crystal's.", "An elastically stable crystal can still have unstable vibrations.", "The remaining notes are on the crystal's structure and ground state.", "The gap in r²SCAN is typically 20 to 30% too narrow, by our tests."], "values": {"bulk_modulus_GPa": 178, "shear_modulus_GPa": 79.8, "young_modulus_GPa": 208, "poisson_ratio": 0.3, "elastically_stable": true, "elastic_constants_GPa": {"C11": 289, "C12": 110, "C13": 127, "C22": 313, "C23": 117, "C33": 291, "C44": 70.3, "C55": 77.0, "C66": 75.6, "C15": 2.4, "C25": -6.9, "C35": -5.6, "C46": -4.4}, "density_g_per_cm3": 5.31, "hydrostatic_bulk_modulus_GPa": 178, "bulk_modulus_bounds_GPa": [178, 178], "shear_modulus_bounds_GPa": [79.2, 80.5], "universal_anisotropy_index": 0.08, "bulk_over_shear_modulus": 2.23, "young_moduli_along_x_y_z_GPa": [220, 250, 217], "linear_compressibilities_along_x_y_z_per_TPa": [1.95, 1.83, 1.86], "longitudinal_sound_speed_km_per_s": 7.32, "transverse_sound_speed_km_per_s": 3.88, "mean_sound_speed_km_per_s": 4.33, "debye_temperature_K": 562, "minimum_lattice_thermal_conductivity_W_per_m_K": 1.6}, "structure": {"cell": {"a": 11.922, "b": 3.263, "c": 5.664, "beta": 118.33}, "sites": [["Sc", "2a", 0, 0, 0], ["Ga", "2a", 0.2433, 0, 0.9038], ["Ga", "2a", 0.4974, 0, 0.4916], ["Ga", "2a", 0.7493, 0, 0.4161], ["N", "2a", 0.057, 0, 0.7067], ["N", "2a", 0.3067, 0, 0.3015], ["N", "2a", 0.5645, 0, 0.242], ["N", "2a", 0.8014, 0, 0.8011]], "relaxed_in": "r²SCAN", "starting_structure": "an ordered model of a disordered alloy, made by putting other elements into a structure from the Materials Project or the Crystallography Open Database and relaxing it with the learned potential PET-OMat"}, "ground_state": {"method": "r²SCAN", "program": "dft", "energy_above_hull_meV_per_atom": 135, "magnetic_order": "none"}, "run_times": {"this_property": ["r²SCAN relaxation in a fixed cell for the elastic constants, 8 runs (8 atoms, 200 k-points): from 12 s to 66 s (both of those: 4 steps) on 4 vCPUs, summing to 3.6 min.", "r²SCAN relaxation in a fixed cell for the elastic constants (8 atoms, 200 k-points, 4 steps): 13 s on 16 vCPUs (Intel Xeon).", "Together these used 18 vCPU-minutes."]}}